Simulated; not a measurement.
{"formula": "Ca2SiO4", "space_group": "P2_1/c", "property": "point defect", "of": {"defect": "interstitial O"}, "method": {"name": "DD-RSH-CAM supercell at one k-point, with the atoms held where r²SCAN left them after a search in PBEsol, and corrected for its size", "program": "VASP 6.6.1, with our DFT code for the band gap and the permittivities, and pydefect 0.10.1 for the correction", "known_error": "This sort of defect wasn't checked systematically, but donors' levels deeper than 0.1 eV were 0.4 eV from measured ones on average, and anion vacancies' 0.2 eV."}, "notes": ["Charges from 0 to −2 were calculated, in a supercell of 112 atoms whose images lie 11.5 Å apart. There, at one mean-value k-point, away from Γ, VASP relaxed nine defect structures with PBEsol, and then, with r²SCAN, the best at each charge that the defect held. A relaxation stops, often at its first step in the second functional, once it is predicted to gain under 4 meV more in the first or 8 meV in the second, and that gain is counted. One that runs out of steps may have up to 50 meV left. The size correction (after Kumagai and Oba) uses a static permittivity of 11.0 to 13.6 by axis.", "Only its likeliest places were calculated, so a lower one may have been missed. Only the nearest neighbours are listed, so longer bonds may be left out.", "In our tests on nine oxides of Zn, Cd or main-group metals, DD-RSH-CAM's gap was always wider than the measured one, by 0.7 eV on average. So this gap may be too wide, and levels may lie nearer one edge or both than is given.", "The remaining notes are on the crystal's structure and ground state.", "A real form can lie above another if it is made at high pressure or temperature. DFT can also misrank two forms, as r²SCAN puts rutile above anatase, and hcp Co above bcc.", "The gap in r²SCAN is typically 20 to 30% too narrow, by our tests."], "caution": "Some of these results are doubtful; see the notes after them.", "structure": {"cell": {"a": 5.505, "b": 6.738, "c": 10.387, "beta": 117.03}, "sites": [["Ca", "4e", 0.017, 0.0023, 0.2985], ["Ca", "4e", 0.2952, 0.6562, 0.5688], ["Si", "4e", 0.3494, 0.2184, 0.5817], ["O", "4e", 0.1499, 0.1679, 0.1375], ["O", "4e", 0.2752, 0.1704, 0.9271], ["O", "4e", 0.2755, 0.5138, 0.0583], ["O", "4e", 0.3287, 0.7501, 0.3066]], "relaxed_in": "r²SCAN", "starting_structure": "a measured one from the Crystallography Open Database"}, "values": {"host_band_gap_eV": 8.56, "stable_charges": [0, -2], "further_charges_may_be_stable": true, "transition_levels": [{"charges": "0/-2", "above_valence_band_eV": 4.48, "below_conduction_band_eV": 4.07}]}, "ground_state": {"method": "r²SCAN", "program": "our DFT code", "energy_above_hull_meV_per_atom": 14, "magnetic_order": "none"}, "notes_on_the_results": {"notes": ["VASP then ran DD-RSH-CAM on three of the defect's structures and on the perfect cell, with the atoms held. Those are the states that were stable in r²SCAN or might become so, and the hybrid hasn't tested any other charge. The valence-band top is the perfect cell's highest level, moved by r²SCAN's step from its k-point to the true top, and the gap of 8.6 eV is DD-RSH-CAM's by our DFT code. DD-RSH-CAM's share of exact exchange falls from 100% at short range to 32% at long range, which is the inverse of the crystal's electronic permittivity, and is half way between at 0.3 Å.", "As the Fermi level rises through the gap, the defect's charge goes from 0 to −2. (0/−2) lies 4.48 eV above the valence-band top and 4.07 eV below the conduction-band bottom. It takes more than one electron at once, but there the charge −1 lies 0.03 eV higher, so near that a negative U isn't shown. No positive state was found to be stable in the gap.", "Counting from the valence-band top, the study from r²SCAN's energies, in HSE06's gap of 6.6 eV, has (0/−1) at 2.85 eV; (−1/−2) at 3.07 eV. That puts (0/−1) 3.79 eV and (−1/−2) 3.58 eV below HSE06's conduction-band bottom.", "At a charge of −2, it has 1 Si at 1.68 Å and 2 Ca at 2.11 to 2.22 Å, and one O atom has moved 0.7 Å away from it. At a charge of 0, it has 1 O at 1.48 Å.", "At a charge of 0, DD-RSH-CAM leaves a force of 1.8 eV/Å, net of any in the perfect cell, on an atom, so that state might gain up to some tenths of an eV by relaxing.", "No run was made at a positive charge, since the search stops where PBEsol shows no level of the defect's own for more holes, so such a state isn't ruled out.", "The remaining notes are on the crystal's structure and ground state.", "The crystal lies 14 meV per atom above another structure of this formula, a measured one (COD 9014595) in space group Pnma."]}, "run_times": {"this_property": ["Our DFT code, r²SCAN DFPT permittivity and Born charges with their ground state (28 atoms, 30 k-points, further k-points of its own for the field's response): 10 s on 16 vCPUs (AMD EPYC).", "Our DFT code, RPA@r²SCAN dielectric matrix at one q-point with its ground state (28 atoms, 2 k-points, 1,432 empty bands, 150 eV screening cutoff): 42 s on 16 vCPUs (AMD EPYC).", "Our DFT code, DD-RSH-CAM single point (28 atoms, 18 k-points): 80 s on 16 vCPUs (AMD EPYC).", "Our DFT code, r²SCAN single point (28 atoms, 30 k-points): 12 s on 4 vCPUs (AMD EPYC).", "Our DFT code, HSE06 single point (28 atoms, 18 k-points): 55 s on 16 vCPUs (AMD EPYC).", "Our DFT code, r²SCAN single point with band energies (28 atoms, 72 k-points, bands at 4 k-points): 8 s on 16 vCPUs (AMD EPYC).", "Our DFT code, r²SCAN DFPT Γ-point phonons, permittivity and Born charges with their ground state (28 atoms, 30 k-points, further k-points of its own for the field's response): 61 s on 16 vCPUs (AMD EPYC).", "pydefect, finite-size charge corrections, 8 runs: 2 to 3 s each on 4 vCPUs, summing to 19 s.", "Its runs, timed or not, include those on the perfect crystal, and the semilocal search for the defect's structures."]}}